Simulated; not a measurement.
{"formula": "Tl2SnCl6", "space_group": "Fm-3m", "property": "Bader charges", "method": {"name": "r²SCAN+rVV10, with Bader's analysis of the density", "program": "our DFT code", "known_error": "In our tests on over 100 crystals, our DFT code's and VASP's mean charges of an element differed by 0.01 e in the median, and by about 0.3 e at most, in perchlorates, where our DFT code's match a calculation with all the electrons."}, "notes": ["A Bader charge is not an oxidation state: in a salt it's usually smaller, and in an alloy it also counts how the atoms share the space.", "Our own script averages the atoms' charges, and gives any maximum of the density on a bond between two like atoms of a non-metal or metalloid to those atoms.", "The values leave out spin–orbit coupling.", "The remaining notes are on the crystal's structure and ground state.", "Without spin–orbit coupling, the gap in r²SCAN+rVV10 of a halide of Tl or Pb is typically about 10% too narrow."], "values": {"mean_charges_e": {"Tl": 0.8, "Sn": 2.13, "Cl": -0.62}, "mean_basin_volumes_Å3": {"Tl": 30.2, "Sn": 12.1, "Cl": 28.0}}, "structure": {"cell": {"a": 9.87}, "sites": [["Tl", "8c", 0.25, 0.25, 0.25], ["Sn", "4a", 0, 0, 0], ["Cl", "24e", 0.247, 0, 0]], "relaxed_in": "r²SCAN+rVV10", "starting_structure": "a measured one from the Crystallography Open Database"}, "ground_state": {"method": "r²SCAN+rVV10", "program": "our DFT code", "energy_above_hull_meV_per_atom": 0, "magnetic_order": "none"}, "run_times": {"this_property": ["Our DFT code, r²SCAN+rVV10 single point with Bader charges (9 atoms, 6×6×6 k-mesh): 16 s on 4 vCPUs (AMD EPYC)."]}}